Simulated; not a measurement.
{"formula": "SnGeO3", "space_group": "R-3", "property": "shifts of the vibrations at Γ with pressure", "method": {"name": "harmonic modes at Γ, from force constants by displacements in r²SCAN+rVV10, in cells with 2% less and more volume, with the shape and atoms relaxed", "program": "The DFT code, with our own scripts for the modes and their slopes", "known_error": "In our tests on 14 insulators without moments, half of 62 measured slopes, all under 10 cm⁻¹ per GPa, were met within 0.4, and nine in ten within 1.1."}, "notes": ["A Grüneisen parameter is −d ln ν/d ln V, and a slope is that times the frequency over the bulk modulus, both at zero pressure and 0 K.", "In our tests, two codes' Grüneisen parameters differed by up to 0.15 for lines above 170 cm⁻¹, and mostly by up to 0.4 for those from 90 to 150, and none under 90 was compared. For a line near 90 cm⁻¹ that pressure softens fast, they were −5.9 and −4.4.", "Polar modes are taken at their transverse frequencies.", "The values leave out spin–orbit coupling.", "The remaining notes are on the crystal's structure and ground state.", "The gap in r²SCAN+rVV10 is typically 20 to 30% too narrow, by our tests."], "caution": "The crystal's structure or ground state is in some doubt; see the notes after the results.", "structure": {"cell": {"a": 4.924, "c": 20.861}, "sites": [["Sn", "6c", 0, 0, 0.1055], ["Ge", "6c", 0, 0, 0.3332], ["O", "18f", 0.0005, 0.3638, 0.0499]], "relaxed_in": "r²SCAN+rVV10", "starting_structure": "a calculated one from the Open Quantum Materials Database"}, "values": {"highest_mode_slope_cm-1_per_GPa": 4.9, "highest_mode_gruneisen_parameter": 0.18, "least_gruneisen_parameter_of_modes_from_50_cm-1": -0.25, "modes": [{"frequency_cm-1": 119, "symmetry": "Eg", "allowed_in": "Raman", "gruneisen_parameter": 0.4, "slope_cm-1_per_GPa": 1.8, "kinetic_energy_and_motion": "Sn 98%"}, {"frequency_cm-1": 179, "symmetry": "Eu", "allowed_in": "infrared", "gruneisen_parameter": 0.17, "slope_cm-1_per_GPa": 1.1, "kinetic_energy_and_motion": "Sn 49%, Ge 33%, O 18%"}, {"frequency_cm-1": 180, "symmetry": "Ag", "allowed_in": "Raman", "gruneisen_parameter": 0.23, "slope_cm-1_per_GPa": 1.6, "kinetic_energy_and_motion": "Sn 98%"}, {"frequency_cm-1": 189, "symmetry": "Au", "allowed_in": "infrared", "gruneisen_parameter": -0.25, "slope_cm-1_per_GPa": -1.8, "kinetic_energy_and_motion": "Sn 44%, O 37%, Ge 19%"}, {"frequency_cm-1": 190, "symmetry": "Ag", "allowed_in": "Raman", "gruneisen_parameter": 0.07, "slope_cm-1_per_GPa": 0.5, "kinetic_energy_and_motion": "Ge 96%"}, {"frequency_cm-1": 249, "symmetry": "Eg", "allowed_in": "Raman", "gruneisen_parameter": 0.03, "slope_cm-1_per_GPa": 0.3, "kinetic_energy_and_motion": "O 92%"}, {"frequency_cm-1": 334, "symmetry": "Eu", "allowed_in": "infrared", "gruneisen_parameter": 0.11, "slope_cm-1_per_GPa": 1.4, "kinetic_energy_and_motion": "O 78%, Ge 21%"}, {"frequency_cm-1": 369, "symmetry": "Eg", "allowed_in": "Raman", "gruneisen_parameter": 0.15, "slope_cm-1_per_GPa": 2.1, "kinetic_energy_and_motion": "Ge 90%"}, {"frequency_cm-1": 385, "symmetry": "Au", "allowed_in": "infrared", "gruneisen_parameter": 0.14, "slope_cm-1_per_GPa": 2.1, "kinetic_energy_and_motion": "O 72%, Ge 22%"}, {"frequency_cm-1": 397, "symmetry": "Ag", "allowed_in": "Raman", "gruneisen_parameter": 0.07, "slope_cm-1_per_GPa": 1.1, "kinetic_energy_and_motion": "O 100%"}, {"frequency_cm-1": 486, "symmetry": "Eg", "allowed_in": "Raman", "gruneisen_parameter": 0.21, "slope_cm-1_per_GPa": 3.9, "kinetic_energy_and_motion": "O 99%; stretches Ge–O"}, {"frequency_cm-1": 498, "symmetry": "Eu", "allowed_in": "infrared", "gruneisen_parameter": 0.25, "slope_cm-1_per_GPa": 4.8, "kinetic_energy_and_motion": "O 87%; stretches Ge–O"}, {"frequency_cm-1": 556, "symmetry": "Eu", "allowed_in": "infrared", "gruneisen_parameter": 0.22, "slope_cm-1_per_GPa": 4.6, "kinetic_energy_and_motion": "O 96%; stretches Ge–O"}, {"frequency_cm-1": 583, "symmetry": "Au", "allowed_in": "infrared", "gruneisen_parameter": -0.22, "slope_cm-1_per_GPa": -5.0, "kinetic_energy_and_motion": "O 71%, Ge 29%; stretches Ge–O"}, {"frequency_cm-1": 601, "symmetry": "Ag", "allowed_in": "Raman", "gruneisen_parameter": 0.22, "slope_cm-1_per_GPa": 5.0, "kinetic_energy_and_motion": "O 96%; stretches Ge–O"}, {"frequency_cm-1": 662, "symmetry": "Au", "allowed_in": "infrared", "gruneisen_parameter": 0.17, "slope_cm-1_per_GPa": 4.3, "kinetic_energy_and_motion": "O 100%; stretches Ge–O"}, {"frequency_cm-1": 695, "symmetry": "Eg", "allowed_in": "Raman", "gruneisen_parameter": 0.2, "slope_cm-1_per_GPa": 5.3, "kinetic_energy_and_motion": "O 98%; stretches Ge–O"}, {"frequency_cm-1": 730, "symmetry": "Ag", "allowed_in": "Raman", "gruneisen_parameter": 0.18, "slope_cm-1_per_GPa": 4.9, "kinetic_energy_and_motion": "O 98%; stretches Ge–O"}], "bulk_modulus_GPa": 26, "percent_change_of_axes_for_1_percent_of_volume": {"a": 0.06, "c": 0.89}}, "ground_state": {"method": "r²SCAN+rVV10", "program": "dft", "energy_above_hull_meV_per_atom": 22, "magnetic_order": "none"}, "notes_on_the_results": {"notes": ["A separate calculation of its harmonic spectrum, by frozen waves, found no imaginary mode at its own wavevectors.", "The remaining notes are on the crystal's structure and ground state.", "Only estimates put some other structures of this formula higher, so one may still be lower. They rest partly on a stored DFT result in the DFT code's r²SCAN, shifted by a fit to the scale of the DFT code's r²SCAN+rVV10, and partly on structures that a learned potential relaxed, and DFT didn't."]}, "run_times": {"this_property": ["r²SCAN+rVV10 relaxation in a fixed cell, 5 runs (10 atoms, 320 k-points): from 6 s (1 step) to 11 s (4 steps) on 16 vCPUs (AMD EPYC), summing to 42 s.", "r²SCAN+rVV10 finite-difference Γ-point phonons with their ground state, 3 runs (10 atoms, 81 k-points): 20 to 35 s each on 16 vCPUs (AMD EPYC), summing to 84 s.", "Together these used 34 vCPU-minutes."]}}